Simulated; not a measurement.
{"material": "amorphous Ti₀.₉Ba₀.₁O₁.₉ on GaN", "family": "amorphous insulators on GaN and silicon carbide", "design": {"channel": "GaN", "host": "Ti", "guest": "Ba", "share": 0.1, "nitrogen": 0}, "what": "one periodic stack of amorphous Ti₀.₉Ba₀.₁O₁.₉ and GaN(0001), with two interfaces", "formula": "Ba4Ga120Ti34H18N120O81", "method": "Quenched from the melt with the learned potential PET-MAD, and partly relaxed in r²SCAN with the channel's inner planes held. The barriers use this stack's line-up, HSE06 edges for the channel, and dielectric-dependent PBE0 edges for the vibrating glass. The channel is two mirrored halves, whose backs are capped with hydrogen and face each other across a gap.", "check_against_measurements": {"summary": "Barriers for holes were compared with 18 photoemission values from three groups, mostly of simple oxides on GaN. A change of insulator within one group's values was 0.63 eV off, against 1.03 eV for predicting no change, but among the metal oxides alone it was hardly better than predicting no change. Barriers for electrons failed the same check (1.6 eV off, no better than no change), and oxynitrides, the interface's own dipole and the other properties are unchecked.", "properties": {"barrier for holes": {"bar": "missed, with an error in a change of 0.63 eV, where 0.5 was allowed and predicting no change gives 1.03", "least_change_taken_as_resolved": "0.65 eV"}}, "failed": {"barrier for electrons": "an error in a change of 1.63 eV, against a bar of 0.50 and 1.60 for predicting no change"}}, "known_limit": "Against 12 measured cases on GaN and SiC, ten of this method's conduction edges were within about 0.8 eV, as often high as low. MgO's was about 3 eV too low, and that of an oxide of Al and Ti 1.5 eV too high. So a change in the barrier for electrons between insulators was no better than predicting none.", "caveats": ["By our own rule, a cell is partly crystallised if its cations' strongest Bragg peak is over half a perfect crystal's. Glassy ones have 0.15 to 0.4 of it, and some lie between.", "The hybrid's gaps of these glasses can miss those of real films by about 2 eV either way. Silica's is 9.9 eV against a measured 8.9 (Afanas'ev and Stesmans, 2000), and MgO's barriers on GaN are 2.3 eV for holes and 0.1 for electrons, against a measured 1.2 and 2.8 (Supardan and colleagues, 2019)."], "against_photoemission": "This very pair wasn't compared. In the check's TiO₂ on GaN, the insulator's conduction edge over the channel's valence edge is 0.53 eV above one group's measured value, and the barrier for holes is 0.34 eV above one group's measured value. This design may miss by another amount.", "quench_ps": 13.8, "partly_crystallised": false, "strongest_bragg_peak_of_the_cations": 0.192, "barriers_ev": {"electrons": 0.806, "holes": 0.881}, "r2scan_gap_at_one_k_point_ev": 2.381, "largest_force_left_ev_angstrom": 0.097, "structure_from_learned_potential": {"lattice_angstrom": [[9.567, 5.524, 0.0], [-9.567, 5.524, 0.0], [0.0, 0.0, 46.014]], "sites_fractional": [["Ga", 0.9993, 0.5015, 0.6089], ["Ga", 0.1661, 0.833, 0.6064], ["Ga", 0.989, 0.9923, 0.612], ["Ga", 0.1671, 0.3372, 0.6114], ["Ga", 0.3295, 0.6667, 0.6103], ["Ga", 0.3317, 0.1673, 0.6089], ["Ga", 0.5003, 0.5021, 0.612], ["Ga", 0.6622, 0.834, 0.6101], ["Ga", 0.4976, 0.0, 0.6104], ["Ga", 0.6657, 0.3352, 0.6084], ["Ga", 0.8339, 0.668, 0.6092], ["Ga", 0.8323, 0.1668, 0.6091], ["N", 0.1654, 0.6647, 0.5943], ["N", 0.3333, 0.0016, 0.5952], ["N", 0.1596, 0.1637, 0.5985], ["N", 0.3352, 0.5017, 0.5968], ["N", 0.4958, 0.8336, 0.5959], ["N", 0.4978, 0.3364, 0.5956], ["N", 0.6653, 0.6685, 0.5967], ["N", 0.8291, 0.9986, 0.5957], ["N", 0.6647, 0.1668, 0.596], ["N", 0.8326, 0.5006, 0.5953], ["N", 0.9983, 0.8346, 0.5954], ["N", 0.0002, 0.3342, 0.5959], ["Ga", 0.1669, 0.6658, 0.5527], ["Ga", 0.3341, 0.0005, 0.553], ["Ga", 0.1649, 0.166, 0.5545], ["Ga", 0.334, 0.5003, 0.5541], ["Ga", 0.4993, 0.8333, 0.5536], ["Ga", 0.4998, 0.3345, 0.5534], ["Ga", 0.6659, 0.6667, 0.5539], ["Ga", 0.8329, 0.9995, 0.5535], ["Ga", 0.6664, 0.1663, 0.5534], ["Ga", 0.8337, 0.5002, 0.5531], ["Ga", 0.9993, 0.8339, 0.5531], ["Ga", 0.0004, 0.3335, 0.5535], ["N", 0.0, 0.5, 0.5394], ["N", 0.1667, 0.8333, 0.5394], ["N", 0.0, 0.0, 0.5394], ["N", 0.1667, 0.3333, 0.5394], ["N", 0.3333, 0.6667, 0.5394], ["N", 0.3333, 0.1667, 0.5394], ["N", 0.5, 0.5, 0.5394], ["N", 0.6667, 0.8333, 0.5394], ["N", 0.5, 0.0, 0.5394], ["N", 0.6667, 0.3333, 0.5394], ["N", 0.8333, 0.6667, 0.5394], ["N", 0.8333, 0.1667, 0.5394], ["Ga", 0.0, 0.5, 0.4969], ["Ga", 0.1667, 0.8333, 0.4969], ["Ga", 0.0, 0.0, 0.4969], ["Ga", 0.1667, 0.3333, 0.4969], ["Ga", 0.3333, 0.6667, 0.4969], ["Ga", 0.3333, 0.1667, 0.4969], ["Ga", 0.5, 0.5, 0.4969], ["Ga", 0.6667, 0.8333, 0.4969], ["Ga", 0.5, 0.0, 0.4969], ["Ga", 0.6667, 0.3333, 0.4969], ["Ga", 0.8333, 0.6667, 0.4969], ["Ga", 0.8333, 0.1667, 0.4969], ["N", 0.1667, 0.6667, 0.483], ["N", 0.3333, 1.0, 0.483], ["N", 0.1667, 0.1667, 0.483], ["N", 0.3333, 0.5, 0.483], ["N", 0.5, 0.8333, 0.483], ["N", 0.5, 0.3333, 0.483], ["N", 0.6667, 0.6667, 0.483], ["N", 0.8333, 1.0, 0.483], ["N", 0.6667, 0.1667, 0.483], ["N", 0.8333, 0.5, 0.483], ["N", 0.0, 0.8333, 0.483], ["N", 1.0, 0.3333, 0.483], ["Ga", 0.1667, 0.6667, 0.4404], ["Ga", 0.3333, 1.0, 0.4404], ["Ga", 0.1667, 0.1667, 0.4404], ["Ga", 0.3333, 0.5, 0.4404], ["Ga", 0.5, 0.8333, 0.4404], ["Ga", 0.5, 0.3333, 0.4404], ["Ga", 0.6667, 0.6667, 0.4404], ["Ga", 0.8333, 1.0, 0.4404], ["Ga", 0.6667, 0.1667, 0.4404], ["Ga", 0.8333, 0.5, 0.4404], ["Ga", 0.0, 0.8333, 0.4404], ["Ga", 1.0, 0.3333, 0.4404], ["N", 0.0, 0.5, 0.4265], ["N", 0.1667, 0.8333, 0.4265], ["N", 0.0, 0.0, 0.4265], ["N", 0.1667, 0.3333, 0.4265], ["N", 0.3333, 0.6667, 0.4265], ["N", 0.3333, 0.1667, 0.4265], ["N", 0.5, 0.5, 0.4265], ["N", 0.6667, 0.8333, 0.4265], ["N", 0.5, 0.0, 0.4265], ["N", 0.6667, 0.3333, 0.4265], ["N", 0.8333, 0.6667, 0.4265], ["N", 0.8333, 0.1667, 0.4265], ["Ga", 0.0, 0.5, 0.384], ["Ga", 0.1667, 0.8333, 0.384], ["Ga", 0.0, 0.0, 0.384], ["Ga", 0.1667, 0.3333, 0.384], ["Ga", 0.3333, 0.6667, 0.384], ["Ga", 0.3333, 0.1667, 0.384], ["Ga", 0.5, 0.5, 0.384], ["Ga", 0.6667, 0.8333, 0.384], ["Ga", 0.5, 0.0, 0.384], ["Ga", 0.6667, 0.3333, 0.384], ["Ga", 0.8333, 0.6667, 0.384], ["Ga", 0.8333, 0.1667, 0.384], ["N", 0.1667, 0.6667, 0.3701], ["N", 0.3333, 1.0, 0.3701], ["N", 0.1667, 0.1667, 0.3701], ["N", 0.3333, 0.5, 0.3701], ["N", 0.5, 0.8333, 0.3701], ["N", 0.5, 0.3333, 0.3701], ["N", 0.6667, 0.6667, 0.3701], ["N", 0.8333, 1.0, 0.3701], ["N", 0.6667, 0.1667, 0.3701], ["N", 0.8333, 0.5, 0.3701], ["N", 0.0, 0.8333, 0.3701], ["N", 1.0, 0.3333, 0.3701], ["H", 0.3333, 1.0, 0.3479], ["H", 0.1667, 0.1667, 0.3479], ["H", 0.3333, 0.5, 0.3479], ["H", 0.5, 0.8333, 0.3479], ["H", 0.6667, 0.6667, 0.3479], ["H", 0.6667, 0.1667, 0.3479], ["H", 0.8333, 0.5, 0.3479], ["H", 0.0, 0.8333, 0.3479], ["H", 1.0, 0.3333, 0.3479], ["Ga", 0.9923, 0.5005, 0.0005], ["Ga", 0.1636, 0.8339, 0.9996], ["Ga", 0.0015, 0.0003, 0.9996], ["Ga", 0.1592, 0.3354, 0.9988], ["Ga", 0.3231, 0.6634, 0.0009], ["Ga", 0.3343, 0.1699, 0.0007], ["Ga", 0.498, 0.5032, 0.9988], ["Ga", 0.6659, 0.8331, 0.0009], ["Ga", 0.4957, 0.9957, 0.9988], ["Ga", 0.6637, 0.3375, 0.0014], ["Ga", 0.8313, 0.6681, 0.0017], ["Ga", 0.8258, 0.1652, 0.9987], ["N", 0.1583, 0.6665, 0.0149], ["N", 0.3324, 0.001, 0.0134], ["N", 0.1656, 0.1707, 0.0127], ["N", 0.3292, 0.499, 0.013], ["N", 0.4956, 0.8293, 0.0138], ["N", 0.4972, 0.3376, 0.0146], ["N", 0.6623, 0.6661, 0.0143], ["N", 0.8345, 0.0028, 0.0135], ["N", 0.6595, 0.1659, 0.0132], ["N", 0.8295, 0.5019, 0.0152], ["N", 0.0003, 0.8351, 0.0147], ["N", 0.9908, 0.3313, 0.0137], ["Ga", 0.1653, 0.6668, 0.0567], ["Ga", 0.3336, 1.0, 0.0561], ["Ga", 0.1665, 0.1674, 0.0558], ["Ga", 0.3331, 0.4996, 0.0559], ["Ga", 0.4995, 0.8328, 0.0563], ["Ga", 0.4998, 0.3343, 0.0565], ["Ga", 0.6657, 0.6661, 0.0565], ["Ga", 0.8341, 0.0009, 0.0561], ["Ga", 0.6657, 0.1663, 0.056], ["Ga", 0.8334, 0.5004, 0.057], ["Ga", 0.0007, 0.8338, 0.0566], ["Ga", 0.9986, 0.3328, 0.0561], ["N", 0.0, 0.5, 0.0704], ["N", 0.1667, 0.8333, 0.0704], ["N", 0.0, 0.0, 0.0704], ["N", 0.1667, 0.3333, 0.0704], ["N", 0.3333, 0.6667, 0.0704], ["N", 0.3333, 0.1667, 0.0704], ["N", 0.5, 0.5, 0.0704], ["N", 0.6667, 0.8333, 0.0704], ["N", 0.5, 0.0, 0.0704], ["N", 0.6667, 0.3333, 0.0704], ["N", 0.8333, 0.6667, 0.0704], ["N", 0.8333, 0.1667, 0.0704], ["Ga", 0.0, 0.5, 0.1129], ["Ga", 0.1667, 0.8333, 0.1129], ["Ga", 0.0, 0.0, 0.1129], ["Ga", 0.1667, 0.3333, 0.1129], ["Ga", 0.3333, 0.6667, 0.1129], ["Ga", 0.3333, 0.1667, 0.1129], ["Ga", 0.5, 0.5, 0.1129], ["Ga", 0.6667, 0.8333, 0.1129], ["Ga", 0.5, 0.0, 0.1129], ["Ga", 0.6667, 0.3333, 0.1129], ["Ga", 0.8333, 0.6667, 0.1129], ["Ga", 0.8333, 0.1667, 0.1129], ["N", 0.1667, 0.6667, 0.1268], ["N", 0.3333, 1.0, 0.1268], ["N", 0.1667, 0.1667, 0.1268], ["N", 0.3333, 0.5, 0.1268], ["N", 0.5, 0.8333, 0.1268], ["N", 0.5, 0.3333, 0.1268], ["N", 0.6667, 0.6667, 0.1268], ["N", 0.8333, 1.0, 0.1268], ["N", 0.6667, 0.1667, 0.1268], ["N", 0.8333, 0.5, 0.1268], ["N", 0.0, 0.8333, 0.1268], ["N", 1.0, 0.3333, 0.1268], ["Ga", 0.1667, 0.6667, 0.1693], ["Ga", 0.3333, 1.0, 0.1693], ["Ga", 0.1667, 0.1667, 0.1693], ["Ga", 0.3333, 0.5, 0.1693], ["Ga", 0.5, 0.8333, 0.1693], ["Ga", 0.5, 0.3333, 0.1693], ["Ga", 0.6667, 0.6667, 0.1693], ["Ga", 0.8333, 1.0, 0.1693], ["Ga", 0.6667, 0.1667, 0.1693], ["Ga", 0.8333, 0.5, 0.1693], ["Ga", 0.0, 0.8333, 0.1693], ["Ga", 1.0, 0.3333, 0.1693], ["N", 0.0, 0.5, 0.1832], ["N", 0.1667, 0.8333, 0.1832], ["N", 0.0, 0.0, 0.1832], ["N", 0.1667, 0.3333, 0.1832], ["N", 0.3333, 0.6667, 0.1832], ["N", 0.3333, 0.1667, 0.1832], ["N", 0.5, 0.5, 0.1832], ["N", 0.6667, 0.8333, 0.1832], ["N", 0.5, 0.0, 0.1832], ["N", 0.6667, 0.3333, 0.1832], ["N", 0.8333, 0.6667, 0.1832], ["N", 0.8333, 0.1667, 0.1832], ["Ga", 0.0, 0.5, 0.2258], ["Ga", 0.1667, 0.8333, 0.2258], ["Ga", 0.0, 0.0, 0.2258], ["Ga", 0.1667, 0.3333, 0.2258], ["Ga", 0.3333, 0.6667, 0.2258], ["Ga", 0.3333, 0.1667, 0.2258], ["Ga", 0.5, 0.5, 0.2258], ["Ga", 0.6667, 0.8333, 0.2258], ["Ga", 0.5, 0.0, 0.2258], ["Ga", 0.6667, 0.3333, 0.2258], ["Ga", 0.8333, 0.6667, 0.2258], ["Ga", 0.8333, 0.1667, 0.2258], ["N", 0.1667, 0.6667, 0.2397], ["N", 0.3333, 1.0, 0.2397], ["N", 0.1667, 0.1667, 0.2397], ["N", 0.3333, 0.5, 0.2397], ["N", 0.5, 0.8333, 0.2397], ["N", 0.5, 0.3333, 0.2397], ["N", 0.6667, 0.6667, 0.2397], ["N", 0.8333, 1.0, 0.2397], ["N", 0.6667, 0.1667, 0.2397], ["N", 0.8333, 0.5, 0.2397], ["N", 0.0, 0.8333, 0.2397], ["N", 1.0, 0.3333, 0.2397], ["H", 0.3333, 1.0, 0.2619], ["H", 0.1667, 0.1667, 0.2619], ["H", 0.3333, 0.5, 0.2619], ["H", 0.5, 0.8333, 0.2619], ["H", 0.6667, 0.6667, 0.2619], ["H", 0.6667, 0.1667, 0.2619], ["H", 0.8333, 0.5, 0.2619], ["H", 0.0, 0.8333, 0.2619], ["H", 1.0, 0.3333, 0.2619], ["O", 0.2563, 0.3318, 0.7055], ["Ti", 0.4046, 0.4161, 0.7877], ["Ti", 0.2223, 0.297, 0.893], ["O", 0.8253, 0.6507, 0.6492], ["O", 0.9626, 0.0186, 0.8129], ["O", 0.1528, 0.8041, 0.6455], ["O", 0.6475, 0.5154, 0.8641], ["O", 0.4748, 0.4019, 0.7536], ["O", 0.1653, 0.8655, 0.8355], ["O", 0.1954, 0.5765, 0.8532], ["O", 0.05, 0.7428, 0.6961], ["Ti", 0.0724, 0.6623, 0.767], ["O", 0.1912, 0.6689, 0.9125], ["O", 0.4407, 0.3992, 0.9079], ["O", 0.4258, 0.6736, 0.7011], ["O", 0.9378, 0.3717, 0.9133], ["O", 0.3268, 0.9784, 0.9134], ["O", 0.0707, 0.6313, 0.8086], ["O", 0.7713, 0.1379, 0.9594], ["Ti", 0.4975, 0.3367, 0.941], ["Ti", 0.2883, 0.4858, 0.6817], ["O", 0.6394, 0.8511, 0.65], ["O", 0.3638, 0.1913, 0.9606], ["O", 0.4984, 0.0097, 0.6514], ["Ba", 0.9457, 0.3635, 0.8512], ["Ti", 0.8092, 0.4074, 0.9311], ["O", 0.8512, 0.1691, 0.6489], ["Ti", 0.3144, 0.6412, 0.8849], ["O", 0.381, 0.8182, 0.8663], ["Ti", 0.7858, 0.8729, 0.8214], ["O", 0.4993, 0.4991, 0.9578], ["O", 0.7067, 0.8688, 0.7838], ["O", 0.5943, 0.0096, 0.9019], ["Ti", 0.1155, 0.154, 0.7162], ["O", 0.4832, 0.3601, 0.8158], ["O", 0.6547, 0.3383, 0.6487], ["Ti", 0.8117, 0.997, 0.6762], ["Ti", 0.1565, 0.9832, 0.931], ["O", 0.9226, 0.9344, 0.6503], ["O", 0.011, 0.5048, 0.6494], ["O", 0.4016, 0.0785, 0.7016], ["O", 0.4758, 0.8272, 0.7545], ["O", 0.0426, 0.19, 0.8791], ["O", 0.4236, 0.1979, 0.8683], ["Ti", 0.9138, 0.793, 0.6802], ["O", 0.668, 0.3781, 0.962], ["O", 0.2048, 0.1445, 0.9138], ["O", 0.9218, 0.627, 0.8536], ["O", 0.6946, 0.8523, 0.9609], ["Ti", 0.1458, 0.678, 0.6698], ["O", 0.8365, 0.7022, 0.9628], ["Ba", 0.7533, 0.6834, 0.7538], ["O", 0.5976, 0.2605, 0.9151], ["Ti", 0.1043, 0.4759, 0.937], ["Ti", 0.517, 0.7862, 0.7915], ["O", 0.5371, 0.1936, 0.7548], ["O", 0.2201, 0.4547, 0.9069], ["O", 0.8265, 0.5439, 0.9097], ["Ti", 0.3292, 0.7297, 0.7315], ["O", 0.8517, 0.8369, 0.8623], ["O", 0.4509, 0.735, 0.9229], ["Ti", 0.4494, 0.243, 0.7309], ["Ti", 0.659, 0.4963, 0.6711], ["Ti", 0.4851, 0.1074, 0.8926], ["O", 0.8538, 0.3316, 0.6962], ["O", 0.8252, 0.874, 0.7007], ["O", 0.9058, 0.5421, 0.756], ["O", 0.0911, 0.9829, 0.6984], ["O", 0.1447, 0.5045, 0.6937], ["O", 0.9742, 0.1617, 0.6931], ["O", 0.9938, 0.8688, 0.9113], ["O", 0.7598, 0.6243, 0.6991], ["O", 0.5557, 0.3382, 0.6966], ["O", 0.4896, 0.9439, 0.9593], ["O", 0.8051, 0.7244, 0.8123], ["Ti", 0.4701, 0.3696, 0.8558], ["O", 0.2568, 0.1117, 0.7387], ["Ti", 0.3115, 0.8022, 0.9384], ["O", 0.0284, 0.8019, 0.7808], ["O", 0.1928, 0.8571, 0.9593], ["Ti", 0.6631, 0.9843, 0.9389], ["Ti", 0.5137, 0.6067, 0.9168], ["O", 0.7008, 0.696, 0.9125], ["Ti", 0.4989, 0.8444, 0.6749], ["O", 0.3581, 0.1666, 0.6484], ["Ba", 0.8072, 0.2699, 0.7488], ["Ti", 0.585, 0.9506, 0.8614], ["Ti", 0.8463, 0.8317, 0.9396], ["Ti", 0.9001, 0.0072, 0.8814], ["O", 0.9609, 0.4916, 0.9603], ["O", 0.3231, 0.6777, 0.6507], ["O", 0.0198, 0.9839, 0.9597], ["Ti", 0.4955, 0.1724, 0.6679], ["O", 0.3693, 0.8233, 0.8066], ["O", 0.8142, 0.9782, 0.9159], ["O", 0.4617, 0.6122, 0.879], ["O", 0.4591, 0.6025, 0.7903], ["O", 0.227, 0.8385, 0.7448], ["O", 0.2584, 0.6469, 0.9629], ["Ba", 0.3234, 0.0459, 0.7925], ["Ti", 0.9891, 0.7468, 0.8194], ["O", 0.224, 0.282, 0.7921], ["O", 0.6452, 0.972, 0.6955], ["Ti", 0.2216, 0.9316, 0.7119], ["O", 0.3092, 0.817, 0.6949], ["O", 0.5181, 0.5116, 0.6532], ["Ti", 0.9706, 0.3314, 0.6732], ["O", 0.5929, 0.8324, 0.8314], ["O", 0.7866, 0.0356, 0.8578], ["O", 0.5622, 0.0885, 0.8521], ["O", 0.1257, 0.3593, 0.9604], ["O", 0.1826, 0.372, 0.651], ["Ti", 0.8072, 0.6484, 0.8782], ["O", 0.0167, 0.141, 0.7493], ["Ti", 0.0323, 0.1745, 0.7889], ["O", 0.9444, 0.264, 0.7977], ["O", 0.2965, 0.3511, 0.8574], ["O", 0.1947, 0.597, 0.753], ["Ti", 0.2424, 0.7478, 0.8344]]}, "structure_after_r2scan": {"lattice_angstrom": [[9.567, 5.524, 0.0], [-9.567, 5.524, 0.0], [0.0, 0.0, 46.014]], "sites_fractional": [["Ga", 0.0018, 0.5006, 0.6091], ["Ga", 0.1673, 0.8315, 0.6069], ["Ga", 0.9923, 0.9921, 0.6116], ["Ga", 0.1702, 0.3369, 0.6112], ["Ga", 0.3322, 0.6668, 0.6098], ["Ga", 0.3343, 0.1665, 0.6091], ["Ga", 0.5027, 0.5013, 0.6121], ["Ga", 0.6649, 0.8337, 0.6097], ["Ga", 0.5004, 0.9997, 0.6102], ["Ga", 0.6683, 0.3349, 0.6083], ["Ga", 0.8358, 0.6675, 0.609], ["Ga", 0.8357, 0.1664, 0.6094], ["N", 0.1672, 0.6641, 0.5943], ["N", 0.3349, 0.0002, 0.5954], ["N", 0.1629, 0.1636, 0.5983], ["N", 0.3379, 0.5017, 0.5967], ["N", 0.4986, 0.8338, 0.5958], ["N", 0.5002, 0.3358, 0.5957], ["N", 0.6671, 0.6675, 0.5966], ["N", 0.8319, 0.9985, 0.5956], ["N", 0.6679, 0.1667, 0.5961], ["N", 0.8354, 0.5004, 0.5954], ["N", 0.0004, 0.8337, 0.5952], ["N", 0.0029, 0.3338, 0.5959], ["Ga", 0.1669, 0.6658, 0.5527], ["Ga", 0.3342, 0.0003, 0.5532], ["Ga", 0.1654, 0.166, 0.5544], ["Ga", 0.3344, 0.5004, 0.554], ["Ga", 0.4996, 0.8335, 0.5535], ["Ga", 0.5, 0.3345, 0.5535], ["Ga", 0.6661, 0.6665, 0.5539], ["Ga", 0.8332, 0.9997, 0.5535], ["Ga", 0.6668, 0.1664, 0.5535], ["Ga", 0.8341, 0.5003, 0.5531], ["Ga", 0.9997, 0.8337, 0.5531], ["Ga", 0.0007, 0.3336, 0.5536], ["N", 0.0, 0.5, 0.5394], ["N", 0.1667, 0.8333, 0.5394], ["N", 0.0, 0.0, 0.5394], ["N", 0.1667, 0.3333, 0.5394], ["N", 0.3333, 0.6667, 0.5394], ["N", 0.3333, 0.1667, 0.5394], ["N", 0.5, 0.5, 0.5394], ["N", 0.6667, 0.8333, 0.5394], ["N", 0.5, 0.0, 0.5394], ["N", 0.6667, 0.3333, 0.5394], ["N", 0.8333, 0.6667, 0.5394], ["N", 0.8333, 0.1667, 0.5394], ["Ga", 0.0, 0.5, 0.4969], ["Ga", 0.1667, 0.8333, 0.4969], ["Ga", 0.0, 0.0, 0.4969], ["Ga", 0.1667, 0.3333, 0.4969], ["Ga", 0.3333, 0.6667, 0.4969], ["Ga", 0.3333, 0.1667, 0.4969], ["Ga", 0.5, 0.5, 0.4969], ["Ga", 0.6667, 0.8333, 0.4969], ["Ga", 0.5, 0.0, 0.4969], ["Ga", 0.6667, 0.3333, 0.4969], ["Ga", 0.8333, 0.6667, 0.4969], ["Ga", 0.8333, 0.1667, 0.4969], ["N", 0.1667, 0.6667, 0.483], ["N", 0.3333, 1.0, 0.483], ["N", 0.1667, 0.1667, 0.483], ["N", 0.3333, 0.5, 0.483], ["N", 0.5, 0.8333, 0.483], ["N", 0.5, 0.3333, 0.483], ["N", 0.6667, 0.6667, 0.483], ["N", 0.8333, 1.0, 0.483], ["N", 0.6667, 0.1667, 0.483], ["N", 0.8333, 0.5, 0.483], ["N", 0.0, 0.8333, 0.483], ["N", 1.0, 0.3333, 0.483], ["Ga", 0.1667, 0.6667, 0.4404], ["Ga", 0.3333, 1.0, 0.4404], ["Ga", 0.1667, 0.1667, 0.4404], ["Ga", 0.3333, 0.5, 0.4404], ["Ga", 0.5, 0.8333, 0.4404], ["Ga", 0.5, 0.3333, 0.4404], ["Ga", 0.6667, 0.6667, 0.4404], ["Ga", 0.8333, 1.0, 0.4404], ["Ga", 0.6667, 0.1667, 0.4404], ["Ga", 0.8333, 0.5, 0.4404], ["Ga", 0.0, 0.8333, 0.4404], ["Ga", 1.0, 0.3333, 0.4404], ["N", 0.0, 0.5, 0.4265], ["N", 0.1667, 0.8333, 0.4265], ["N", 0.0, 0.0, 0.4265], ["N", 0.1667, 0.3333, 0.4265], ["N", 0.3333, 0.6667, 0.4265], ["N", 0.3333, 0.1667, 0.4265], ["N", 0.5, 0.5, 0.4265], ["N", 0.6667, 0.8333, 0.4265], ["N", 0.5, 0.0, 0.4265], ["N", 0.6667, 0.3333, 0.4265], ["N", 0.8333, 0.6667, 0.4265], ["N", 0.8333, 0.1667, 0.4265], ["Ga", 0.0, 0.5, 0.384], ["Ga", 0.1667, 0.8333, 0.384], ["Ga", 0.0, 0.0, 0.384], ["Ga", 0.1667, 0.3333, 0.384], ["Ga", 0.3333, 0.6667, 0.384], ["Ga", 0.3333, 0.1667, 0.384], ["Ga", 0.5, 0.5, 0.384], ["Ga", 0.6667, 0.8333, 0.384], ["Ga", 0.5, 0.0, 0.384], ["Ga", 0.6667, 0.3333, 0.384], ["Ga", 0.8333, 0.6667, 0.384], ["Ga", 0.8333, 0.1667, 0.384], ["N", 0.1667, 0.6667, 0.3701], ["N", 0.3333, 1.0, 0.3701], ["N", 0.1667, 0.1667, 0.3701], ["N", 0.3333, 0.5, 0.3701], ["N", 0.5, 0.8333, 0.3701], ["N", 0.5, 0.3333, 0.3701], ["N", 0.6667, 0.6667, 0.3701], ["N", 0.8333, 1.0, 0.3701], ["N", 0.6667, 0.1667, 0.3701], ["N", 0.8333, 0.5, 0.3701], ["N", 0.0, 0.8333, 0.3701], ["N", 1.0, 0.3333, 0.3701], ["H", 0.3333, 1.0, 0.3479], ["H", 0.1667, 0.1667, 0.3479], ["H", 0.3333, 0.5, 0.3479], ["H", 0.5, 0.8333, 0.3479], ["H", 0.6667, 0.6667, 0.3479], ["H", 0.6667, 0.1667, 0.3479], ["H", 0.8333, 0.5, 0.3479], ["H", 0.0, 0.8333, 0.3479], ["H", 1.0, 0.3333, 0.3479], ["Ga", 0.996, 0.5001, 0.0004], ["Ga", 0.1674, 0.8332, 0.9995], ["Ga", 0.0058, 0.0001, 0.9994], ["Ga", 0.1628, 0.3348, 0.9989], ["Ga", 0.3269, 0.6628, 0.0013], ["Ga", 0.3379, 0.1691, 0.0003], ["Ga", 0.5015, 0.5022, 0.9987], ["Ga", 0.6696, 0.8332, 0.0009], ["Ga", 0.4993, 0.9949, 0.9984], ["Ga", 0.6675, 0.3369, 0.0016], ["Ga", 0.8346, 0.6679, 0.002], ["Ga", 0.8299, 0.1654, 0.9988], ["N", 0.1618, 0.6661, 0.0148], ["N", 0.3361, 0.0004, 0.0133], ["N", 0.1695, 0.1703, 0.0126], ["N", 0.333, 0.4984, 0.0131], ["N", 0.4993, 0.8292, 0.0138], ["N", 0.5006, 0.337, 0.0144], ["N", 0.6654, 0.6659, 0.0143], ["N", 0.8385, 0.003, 0.0134], ["N", 0.6628, 0.1649, 0.0131], ["N", 0.8332, 0.5017, 0.0152], ["N", 0.0042, 0.8351, 0.0147], ["N", 0.9948, 0.3315, 0.0137], ["Ga", 0.1654, 0.6668, 0.0567], ["Ga", 0.334, 0.9999, 0.0559], ["Ga", 0.167, 0.1674, 0.0557], ["Ga", 0.3336, 0.4995, 0.0559], ["Ga", 0.4999, 0.833, 0.0563], ["Ga", 0.5, 0.3343, 0.0565], ["Ga", 0.6659, 0.6661, 0.0565], ["Ga", 0.8347, 0.001, 0.056], ["Ga", 0.6659, 0.1659, 0.056], ["Ga", 0.8338, 0.5005, 0.057], ["Ga", 0.0012, 0.8339, 0.0566], ["Ga", 0.999, 0.3328, 0.0561], ["N", 0.0, 0.5, 0.0704], ["N", 0.1667, 0.8333, 0.0704], ["N", 0.0, 0.0, 0.0704], ["N", 0.1667, 0.3333, 0.0704], ["N", 0.3333, 0.6667, 0.0704], ["N", 0.3333, 0.1667, 0.0704], ["N", 0.5, 0.5, 0.0704], ["N", 0.6667, 0.8333, 0.0704], ["N", 0.5, 0.0, 0.0704], ["N", 0.6667, 0.3333, 0.0704], ["N", 0.8333, 0.6667, 0.0704], ["N", 0.8333, 0.1667, 0.0704], ["Ga", 0.0, 0.5, 0.1129], ["Ga", 0.1667, 0.8333, 0.1129], ["Ga", 0.0, 0.0, 0.1129], ["Ga", 0.1667, 0.3333, 0.1129], ["Ga", 0.3333, 0.6667, 0.1129], ["Ga", 0.3333, 0.1667, 0.1129], ["Ga", 0.5, 0.5, 0.1129], ["Ga", 0.6667, 0.8333, 0.1129], ["Ga", 0.5, 0.0, 0.1129], ["Ga", 0.6667, 0.3333, 0.1129], ["Ga", 0.8333, 0.6667, 0.1129], ["Ga", 0.8333, 0.1667, 0.1129], ["N", 0.1667, 0.6667, 0.1268], ["N", 0.3333, 1.0, 0.1268], ["N", 0.1667, 0.1667, 0.1268], ["N", 0.3333, 0.5, 0.1268], ["N", 0.5, 0.8333, 0.1268], ["N", 0.5, 0.3333, 0.1268], ["N", 0.6667, 0.6667, 0.1268], ["N", 0.8333, 1.0, 0.1268], ["N", 0.6667, 0.1667, 0.1268], ["N", 0.8333, 0.5, 0.1268], ["N", 0.0, 0.8333, 0.1268], ["N", 1.0, 0.3333, 0.1268], ["Ga", 0.1667, 0.6667, 0.1693], ["Ga", 0.3333, 1.0, 0.1693], ["Ga", 0.1667, 0.1667, 0.1693], ["Ga", 0.3333, 0.5, 0.1693], ["Ga", 0.5, 0.8333, 0.1693], ["Ga", 0.5, 0.3333, 0.1693], ["Ga", 0.6667, 0.6667, 0.1693], ["Ga", 0.8333, 1.0, 0.1693], ["Ga", 0.6667, 0.1667, 0.1693], ["Ga", 0.8333, 0.5, 0.1693], ["Ga", 0.0, 0.8333, 0.1693], ["Ga", 1.0, 0.3333, 0.1693], ["N", 0.0, 0.5, 0.1832], ["N", 0.1667, 0.8333, 0.1832], ["N", 0.0, 0.0, 0.1832], ["N", 0.1667, 0.3333, 0.1832], ["N", 0.3333, 0.6667, 0.1832], ["N", 0.3333, 0.1667, 0.1832], ["N", 0.5, 0.5, 0.1832], ["N", 0.6667, 0.8333, 0.1832], ["N", 0.5, 0.0, 0.1832], ["N", 0.6667, 0.3333, 0.1832], ["N", 0.8333, 0.6667, 0.1832], ["N", 0.8333, 0.1667, 0.1832], ["Ga", 0.0, 0.5, 0.2258], ["Ga", 0.1667, 0.8333, 0.2258], ["Ga", 0.0, 0.0, 0.2258], ["Ga", 0.1667, 0.3333, 0.2258], ["Ga", 0.3333, 0.6667, 0.2258], ["Ga", 0.3333, 0.1667, 0.2258], ["Ga", 0.5, 0.5, 0.2258], ["Ga", 0.6667, 0.8333, 0.2258], ["Ga", 0.5, 0.0, 0.2258], ["Ga", 0.6667, 0.3333, 0.2258], ["Ga", 0.8333, 0.6667, 0.2258], ["Ga", 0.8333, 0.1667, 0.2258], ["N", 0.1667, 0.6667, 0.2397], ["N", 0.3333, 1.0, 0.2397], ["N", 0.1667, 0.1667, 0.2397], ["N", 0.3333, 0.5, 0.2397], ["N", 0.5, 0.8333, 0.2397], ["N", 0.5, 0.3333, 0.2397], ["N", 0.6667, 0.6667, 0.2397], ["N", 0.8333, 1.0, 0.2397], ["N", 0.6667, 0.1667, 0.2397], ["N", 0.8333, 0.5, 0.2397], ["N", 0.0, 0.8333, 0.2397], ["N", 1.0, 0.3333, 0.2397], ["H", 0.3333, 1.0, 0.2619], ["H", 0.1667, 0.1667, 0.2619], ["H", 0.3333, 0.5, 0.2619], ["H", 0.5, 0.8333, 0.2619], ["H", 0.6667, 0.6667, 0.2619], ["H", 0.6667, 0.1667, 0.2619], ["H", 0.8333, 0.5, 0.2619], ["H", 0.0, 0.8333, 0.2619], ["H", 1.0, 0.3333, 0.2619], ["O", 0.2685, 0.3286, 0.7052], ["Ti", 0.4181, 0.4071, 0.7895], ["Ti", 0.2351, 0.2918, 0.8926], ["O", 0.8283, 0.6485, 0.6488], ["O", 0.9716, 0.0076, 0.8119], ["O", 0.1499, 0.7996, 0.6459], ["O", 0.6669, 0.5196, 0.8647], ["O", 0.4888, 0.3964, 0.7551], ["O", 0.1849, 0.8582, 0.8358], ["O", 0.2114, 0.5687, 0.8534], ["O", 0.0617, 0.7393, 0.6969], ["Ti", 0.0914, 0.6558, 0.7678], ["O", 0.2036, 0.6639, 0.9124], ["O", 0.4557, 0.3944, 0.9076], ["O", 0.436, 0.6705, 0.6998], ["O", 0.9501, 0.3696, 0.9133], ["O", 0.3337, 0.97, 0.9131], ["O", 0.0825, 0.6189, 0.8096], ["O", 0.7811, 0.1412, 0.9591], ["Ti", 0.5076, 0.3311, 0.9412], ["Ti", 0.3007, 0.4813, 0.6815], ["O", 0.6476, 0.8511, 0.6495], ["O", 0.3697, 0.1854, 0.9602], ["O", 0.507, 0.0109, 0.6511], ["Ba", 0.9592, 0.3557, 0.8516], ["Ti", 0.8188, 0.4008, 0.9315], ["O", 0.8622, 0.1673, 0.6489], ["Ti", 0.3285, 0.6338, 0.8853], ["O", 0.3969, 0.8109, 0.8665], ["Ti", 0.8003, 0.8572, 0.8201], ["O", 0.507, 0.4941, 0.9577], ["O", 0.7176, 0.8434, 0.7829], ["O", 0.6027, 0.0038, 0.9021], ["Ti", 0.1292, 0.1499, 0.7161], ["O", 0.5048, 0.3608, 0.8171], ["O", 0.6615, 0.3385, 0.6486], ["Ti", 0.8253, 0.9958, 0.6757], ["Ti", 0.1656, 0.9761, 0.9308], ["O", 0.9327, 0.9346, 0.65], ["O", 0.0199, 0.5029, 0.6494], ["O", 0.4118, 0.0761, 0.7015], ["O", 0.4927, 0.8188, 0.7543], ["O", 0.0579, 0.1906, 0.8776], ["O", 0.4356, 0.1959, 0.8691], ["Ti", 0.9266, 0.7902, 0.6798], ["O", 0.6755, 0.3725, 0.9622], ["O", 0.2134, 0.1362, 0.9127], ["O", 0.944, 0.6326, 0.8562], ["O", 0.7047, 0.8527, 0.9611], ["Ti", 0.1562, 0.6749, 0.6693], ["O", 0.8425, 0.6982, 0.9631], ["Ba", 0.7696, 0.6653, 0.7538], ["O", 0.6063, 0.2522, 0.9155], ["Ti", 0.1147, 0.4721, 0.937], ["Ti", 0.5297, 0.7757, 0.7914], ["O", 0.5489, 0.186, 0.7543], ["O", 0.2323, 0.449, 0.9073], ["O", 0.8318, 0.5367, 0.9108], ["Ti", 0.3444, 0.7278, 0.7311], ["O", 0.8596, 0.839, 0.8624], ["O", 0.4615, 0.7279, 0.9234], ["Ti", 0.4611, 0.2386, 0.7312], ["Ti", 0.6654, 0.4945, 0.671], ["Ti", 0.494, 0.1002, 0.8928], ["O", 0.8662, 0.328, 0.6967], ["O", 0.8371, 0.8695, 0.6998], ["O", 0.926, 0.5343, 0.7565], ["O", 0.1049, 0.9809, 0.6978], ["O", 0.1572, 0.502, 0.6933], ["O", 0.9862, 0.1575, 0.6928], ["O", 0.002, 0.8573, 0.9121], ["O", 0.7725, 0.6186, 0.6989], ["O", 0.5643, 0.3365, 0.6968], ["O", 0.5001, 0.9429, 0.9591], ["O", 0.8241, 0.7104, 0.8126], ["Ti", 0.4884, 0.3706, 0.8575], ["O", 0.2672, 0.1079, 0.7387], ["Ti", 0.3213, 0.7974, 0.9385], ["O", 0.0519, 0.7973, 0.7816], ["O", 0.2017, 0.8526, 0.9593], ["Ti", 0.676, 0.9851, 0.9392], ["Ti", 0.5268, 0.6025, 0.9178], ["O", 0.7133, 0.6968, 0.9129], ["Ti", 0.5101, 0.8454, 0.6747], ["O", 0.3655, 0.1661, 0.6485], ["Ba", 0.8203, 0.2573, 0.7491], ["Ti", 0.5992, 0.9492, 0.8613], ["Ti", 0.8577, 0.8308, 0.9401], ["Ti", 0.9104, 0.0104, 0.8812], ["O", 0.9706, 0.4879, 0.9602], ["O", 0.3279, 0.6806, 0.6499], ["O", 0.0292, 0.981, 0.9597], ["Ti", 0.5031, 0.1716, 0.6677], ["O", 0.3835, 0.8143, 0.8062], ["O", 0.8292, 0.9803, 0.9165], ["O", 0.4757, 0.605, 0.8795], ["O", 0.4608, 0.5905, 0.7928], ["O", 0.2444, 0.8348, 0.7449], ["O", 0.2672, 0.6436, 0.9631], ["Ba", 0.3292, 0.038, 0.7927], ["Ti", 0.0081, 0.736, 0.8204], ["O", 0.2401, 0.2623, 0.7929], ["O", 0.6566, 0.97, 0.6953], ["Ti", 0.2333, 0.9264, 0.7119], ["O", 0.3211, 0.816, 0.6945], ["O", 0.5203, 0.508, 0.6534], ["Ti", 0.9836, 0.3293, 0.6736], ["O", 0.6173, 0.8394, 0.8306], ["O", 0.7995, 0.0502, 0.8602], ["O", 0.5663, 0.081, 0.8521], ["O", 0.134, 0.3541, 0.9603], ["O", 0.1912, 0.3699, 0.6508], ["Ti", 0.8242, 0.6514, 0.8799], ["O", 0.0286, 0.1374, 0.7492], ["Ti", 0.0481, 0.1667, 0.7888], ["O", 0.9636, 0.2591, 0.7976], ["O", 0.3132, 0.3482, 0.8573], ["O", 0.2134, 0.5931, 0.7528], ["Ti", 0.261, 0.7407, 0.8348]]}, "definitions": "The barrier for holes is the channel's valence edge less the insulator's, and that for electrons is the insulator's conduction edge less the channel's. By our own rule, the glass's valence edge passes over one filled level for every 20 anions, which in oxides usually puts it 0.2 to 0.7 eV under the highest, and with nitrogen can put it further. Its conduction edge passes over up to as many empty levels that are spread over fewer than ten atoms.", "run_times": ["r²SCAN and HSE06 on the channel's crystal (4 atoms): 11 s on 16 vCPUs (Intel Xeon).", "melt, quench and vibrations of the glass with PET-MAD, 6 runs (104 atoms): 727 to 1,885 s each on 4 vCPUs (AMD EPYC, Intel Xeon).", "r²SCAN relaxation of the glass in the DFT code, 6 runs (104 atoms): 134 to 564 s each on 16 vCPUs (AMD EPYC, Intel Xeon).", "levels of the glass in the DFT code, once with HSE06 and twice with dielectric-dependent PBE0, 6 runs (104 atoms): 383 to 716 s each on 16 vCPUs (AMD EPYC, Intel Xeon).", "melt and quench of the insulator on the channel with PET-MAD, 10 runs (287 atoms): 811 to 1,988 s each on 16 vCPUs (AMD EPYC, Intel Xeon).", "r²SCAN relaxation of the stack in the DFT code, 10 runs (377 atoms): 428 to 2,160 s each on 16 vCPUs (AMD EPYC, Intel Xeon)."]}